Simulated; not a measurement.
{"formula": "Cu3Te2", "space_group": "P2_1/m", "property": "orbital make-up of the electronic states", "method": {"name": "r²SCAN, with Löwdin's projections of the states", "program": "our DFT code", "known_error": "In our tests on 61 crystals, our DFT code and VASP agreed within 0.05 eV on a centre and 1 point on a share nine times in ten, but another choice of orbitals often changes a share by 10 to 60% of itself, and typically moves a centre by 0.1 eV, or by 0.3 for an early metal's d and 0.7 for a metal's p."}, "notes": ["Our DFT code projects the states on free atoms' orbitals, made orthogonal by Löwdin's method, and our own script averages over energy, so counts and shares are approximate.", "A shell's centre is the mean energy of the middle 80% of its filled states, over all its element's atoms, and its marks are the means around their 10% and 90% points. Its count includes its share of the bonds, so a formally empty shell has one too.", "Energies are from the Fermi level, and states are counted down to −12 eV, or −17 for Te 5s and Te 5p. A shell may have gaps between its marks, so its centre is a mean and needn't be a level. Weight in a distant band can pull a mark far out, and the centre too.", "Densities of states are of both spins, and are converged to about 5%, except beside narrow peaks and in dips. Those at the Fermi level are averaged over about 0.1 eV, so beside a steep edge they take in its tail.", "The rest of the states lies in shells that aren't named, such as most elements' outer s, or in no orbital, as between the atoms. Most metals' empty p shells aren't projected on, so their neighbours' counts and shares take in part of that weight.", "These states are calculated without spin–orbit coupling, which would split Te 5p."], "values": {"filled_shells": {"Cu 3d": {"electrons_per_atom": 9.8, "centre_eV": -2.99, "lower_mark_eV": -4.3, "upper_mark_eV": -1.8}, "Te 5s": {"electrons_per_atom": 1.9, "centre_eV": -11.8, "lower_mark_eV": -12.8, "upper_mark_eV": -6.3}, "Te 5p": {"electrons_per_atom": 4.6, "centre_eV": -3.57, "lower_mark_eV": -6.2, "upper_mark_eV": -0.7}}, "states_at_the_fermi_level_per_eV_per_atom": 0.39, "mean_states_per_eV_per_atom_in_ranges_from_the_fermi_level": {"−1.5 to 0 eV": 0.55, "−0.3 to 0 eV": 0.39, "0 to 0.3 eV": 0.42, "0 to 1.5 eV": 0.14}, "shares_at_the_fermi_level_percent": {"Te 5p": 64, "Cu 3d": 29, "Te 5s": 1, "the rest": 6}, "states_at_the_fermi_level_per_eV_per_atom_of_its_element": {"Cu 3d": 0.19, "Te 5s": 0.011, "Te 5p": 0.62}}, "structure": {"cell": {"a": 6.288, "b": 3.999, "c": 7.894, "beta": 90.19}, "sites": [["Cu", "2e", 0.0053, 0.25, 0.1302], ["Cu", "2e", 0.7287, 0.25, 0.3676], ["Cu", "2e", 0.994, 0.25, 0.6218], ["Te", "2e", 0.2707, 0.25, 0.879], ["Te", "2e", 0.2875, 0.25, 0.3739]], "relaxed_in": "r²SCAN", "starting_structure": "a calculated one from the Alexandria database"}, "ground_state": {"method": "r²SCAN", "program": "our DFT code", "energy_above_hull_meV_per_atom": 24, "magnetic_order": "none"}, "notes_on_the_results": {"notes": ["Within 1.5 eV of the Fermi level the density of states, per eV and atom and averaged over about 0.1 eV, is highest (0.87) at the lower end of that range. Unaveraged, it is under 0.002, as in a gap or a very light band, from about +0.83 to +1.08 eV.", "The remaining notes are on the crystal's structure and ground state.", "Another structure of this formula, one built by analogy with a form of Cu₃Se₂, in space group P-42_1m, lies 12 meV per atom below the crystal."]}, "run_times": {"this_property": ["Our DFT code, r²SCAN single point with density of states (10 atoms, 270 k-points, 1,683-point k-mesh for the density of states): 34 s on 16 vCPUs (AMD EPYC)."]}}